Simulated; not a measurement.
{"formula": "ScZrS", "space_group": "P4/nmm", "property": "magnetic moments under pressure", "method": {"name": "r²SCAN, from cells of slightly less and more volume with the shape and atoms relaxed, at 0 K", "program": "dft", "known_error": "In our tests of r²SCAN on three strongly magnetic metals, the net moment's fall with pressure was within 12% of the measured one in two of them, but three times too small in YFe₂, and in 29 crystals whose d ln m/d ln V was 1 or more, another meta-GGA found no magnetic order in half, and typically differed by a factor of two in the rest."}, "caution": "Some of these results are doubtful; see the notes after them.", "structure": {"origin_choice": 2, "cell": {"a": 3.725, "c": 8.674}, "sites": [["Sc", "2c", 0.25, 0.25, 0.1756], ["Zr", "2c", 0.25, 0.25, 0.5702], ["S", "2c", 0.25, 0.25, 0.8701]], "relaxed_in": "r²SCAN", "starting_structure": "a calculated one from the Alexandria database"}, "values": {"log_moment_slope_with_log_volume": null, "hydrostatic_bulk_modulus_GPa": null}, "ground_state": {"method": "r²SCAN", "program": "dft", "energy_above_hull_meV_per_atom": 83, "magnetic_order": "ferromagnetic"}, "notes_on_the_results": {"notes": ["Under pressure the cell's shape doesn't follow smoothly, so the numbers that follow may be far off, and don't count as results. With 2% less and more volume (steps of 0.02 in ln V), and the shape and atoms relaxed, in the same magnetic order, the pressure changes by +2.52 and −2.30 GPa, which is a bulk modulus of 121 GPa. Each 1% of volume changes a by 0.54% and c by −0.07%. The integral of the spin density's size, which is 0.12 μB per atom, changes by +5.17% when squeezed and by +4.38% when stretched. Those make no single slope, as where the spin state changes. The squeezed side alone gives a d ln m/d ln V of −2.59 and the stretched side 2.19, and neither counts as a result.", "Its elastic constants didn't settle whether the structure is mechanically stable, and these results are for it with its symmetry kept.", "The remaining notes are on the crystal's structure and ground state.", "DFT often gives a metal weak moments that the real one lacks, so this one's may not be real."]}, "run_times": {"this_property": ["r²SCAN relaxation in a fixed cell, 8 runs (6 atoms, 726 k-points, spin-polarised): from 6 s (2 steps) to 1.9 min (5 steps) on 16 vCPUs, summing to 4.3 min."]}}